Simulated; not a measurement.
{"formula": "CaLaPd10", "space_group": "Pmmm", "property": "relaxed structure and formation energy", "method": {"name": "r²SCAN", "program": "dft", "known_error": "On alloys and other crystals with few anions or none in our tests, it missed measured formation enthalpies by 0.05 eV per atom and volumes by 1.5% on average. Its competing phases and elements may have used any of our builds. Put on one zero, their energies agreed within 0.13 meV per atom in nine of ten, but about one magnetic run in fifty ended in another state."}, "notes": ["A learned potential took the relaxation's first steps, and DFT finished it. No distortion of lower symmetry was looked for, except any that an order of spins or orbitals brings, so the crystal may be unstable against one.", "The hull is built from a list of measured and predicted phases of these elements, in the same method. Most of those were relaxed by a learned potential and then loosely by DFT, which in a few left the potential's cell as it was.", "In our tests the cohesive energies of 22 transition metals missed by 0.4 eV per atom on average, and a compound carries its elements' errors in proportion.", "The states at the Fermi level are averaged over about 0.1 eV.", "A label such as Pd1 counts that element's sites, in the structure's order.", "The formation energy is relative to fcc Ca, double hcp La and fcc Pd (ferromagnetic in r²SCAN, unlike the real metal; the moments lower that metal by about 10 meV per Pd atom).", "Our list of phases has no other structure of this formula, so none was compared."], "structure": {"cell": {"a": 4.445, "b": 5.326, "c": 9.21}, "sites": [["Ca", "1a", 0, 0, 0], ["La", "1g", 0, 0.5, 0.5], ["Pd", "1d", 0.5, 0, 0.5], ["Pd", "1f", 0.5, 0.5, 0], ["Pd", "2q", 0, 0, 0.3319], ["Pd", "2r", 0, 0.5, 0.1658], ["Pd", "4v", 0.5, 0.2504, 0.2498]], "relaxed_in": "r²SCAN", "before_relaxation": {"source": "a calculated one from the Alexandria database", "space_group": "Pmmm", "cell": {"a": 4.492, "b": 5.364, "c": 9.29}, "sites": [["Ca", "1a", 0, 0, 0], ["La", "1g", 0, 0.5, 0.5], ["Pd", "1d", 0.5, 0, 0.5], ["Pd", "1f", 0.5, 0.5, 0], ["Pd", "2q", 0, 0, 0.3327], ["Pd", "2r", 0, 0.5, 0.1663], ["Pd", "4v", 0.5, 0.2505, 0.2501]]}}, "values": {"formation_energy_eV_per_atom": -0.484, "energy_above_hull_meV_per_atom": 3, "cohesive_energy_eV_per_atom": 4.4, "band_gap_eV": 0.0, "states_at_fermi_level_per_eV_per_atom": 0.97, "unenhanced_sommerfeld_coefficient_mJ_per_K2_per_mol_of_atoms": 2.29, "density_g_per_cm3": 9.47, "volume_Å3_per_atom": 18.17, "magnetic_order": "none", "dimensions_of_bonding": 3, "is_polar": false, "nearest_neighbours_Å": {"Pd–Pd": 2.66, "Ca–Pd": 3.06, "La–Pd": 3.08}, "neighbours": {"Ca": "18 Pd (2 at 3.06, 4 at 3.07 and 12 at 3.47 Å)", "La": "18 Pd (6 at 3.08 and 12 at 3.47 Å)", "Pd1": "8 Pd (4 at 2.66 and 4 at 2.71 Å) and 4 La at 3.47 Å [icosahedron]", "Pd2": "8 Pd (4 at 2.66 and 4 at 2.70 Å) and 4 Ca at 3.47 Å [distorted icosahedron]", "Pd3": "9 Pd (6 at 2.70 to 2.71 and 3 at 3.07 to 3.10 Å), 1 Ca at 3.06 Å and 2 La at 3.08 Å", "Pd4": "9 Pd (6 at 2.70, 1 at 3.05 and 2 at 3.07 Å), 2 Ca at 3.07 Å and 1 La at 3.08 Å", "Pd5": "8 Pd (3 at 2.66, 1 at 2.67 and 4 at 2.70 Å), 2 Ca at 3.47 Å and 2 La at 3.47 Å [distorted icosahedron]"}, "lowest_mixture_of_other_formulas": [{"formula": "LaPd5", "space_group": "P6/mmm", "share_of_atoms": 0.5, "formation_energy_eV_per_atom": -0.594, "structure_is_from": "the Materials Project"}, {"formula": "CaPd3", "space_group": "R-3m", "share_of_atoms": 0.333, "formation_energy_eV_per_atom": -0.571, "structure_is_by_analogy": true}, {"formula": "Pd", "share_of_atoms": 0.167}], "energy_above_that_mixture_meV_per_atom": 3}, "notes_on_the_results": {"notes": ["The relaxed crystal is itself among the listed phases, one from Alexandria.", "No lower state came from starting with parallel or opposed spins."]}, "run_times": {"relaxation_and_ground_state": ["The learned potential PET-MAD, first guess at the structure, which DFT may not use (12 atoms): 13 s on 4 vCPUs (Intel Xeon).", "r²SCAN single point, 22 runs (12 atoms): from 14 s (144 k-points, light settings) to 33 s (392 k-points) on 4 vCPUs (AMD EPYC), summing to 9.5 min.", "r²SCAN single point, 2 runs (12 atoms, 144 k-points, spin-polarised, light settings): 14 to 18 s each on 16 vCPUs (AMD EPYC).", "r²SCAN relaxation, 2 runs (12 atoms, 4 steps): 12 s (180 k-points) and 19 s (392 k-points) on 16 vCPUs (AMD EPYC).", "r²SCAN single point with band energies (12 atoms, 210 k-points, bands at 180 k-points): 17 s on 16 vCPUs (AMD EPYC).", "Together these used 60 vCPU-minutes."]}}